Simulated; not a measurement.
{"formula": "Mo2BC", "space_group": "Cmcm", "property": "the elastic constants, and the bulk, shear and Young's moduli", "method": {"name": "small strains, starting from the crystal as relaxed in vdW-DF3-opt2", "program": "VASP 6.6.1", "run_in": "vdW-DF3-opt2", "as_run": ["VASP strained the relaxed crystal, in vdW-DF3-opt2."], "in_general": "The cell is strained slightly along each independent direction, its atoms are relaxed, and the elastic constants are read from the stresses, in the ground state's own method and magnetic order. The moduli are Hill's means for a dense polycrystal at 0 K. They say how a perfect crystal gives at first, and nothing of when it yields or breaks. Our DFT code, VASP or ABINIT gives the forces and stresses, and our own scripts fit the constants to them. Outside our DFT code they also relax the atoms, and they correct VASP's stress for its cutoff."}, "notes": ["VASP strained the relaxed crystal, in vdW-DF3-opt2."], "values": {"bulk_modulus_in_GPa": null, "shear_modulus_in_GPa": null, "Young's_modulus_in_GPa": null}, "structure": {"cell": {"a": 3.092, "b": 17.445, "c": 3.061}, "sites": [["Mo", "4c", 0, 0.0721, 0.25], ["Mo", "4c", 0, 0.315, 0.25], ["B", "4c", 0, 0.4718, 0.25], ["C", "4c", 0, 0.1916, 0.25]], "relaxed_in": "vdW-DF3-opt2", "starting_structure": "a calculated one from the Materials Project"}, "notes_on_the_results": {"notes": ["Stiffness: no result. A strained cell's calculation didn't finish."]}, "run_times": {"this_calculation": ["The learned potential PET-OMat, finite-difference Hessian to precondition DFT's relaxation, 5 runs (8 atoms): 8 to 9 s each on 4 vCPUs (AMD EPYC), summing to 44 s.", "VASP, vdW-DF3-opt2 relaxation in a fixed cell for the elastic constants, 4 runs (8 atoms, 22×22×22 k-mesh): from 2.6 h (4 steps) to 3.2 h (5 steps) on 16 vCPUs (AMD EPYC), summing to 12 h.", "VASP, vdW-DF3-opt2 relaxation in a fixed cell for the elastic constants, unfinished (8 atoms, 22×22×22 k-mesh): 6.0 h on 16 vCPUs (AMD EPYC).", "Together these used 289 vCPU-hours."]}}